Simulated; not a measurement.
{"series": "Exchange of acac in M(acac)2 with H2O, in the gas", "what_changes": "the central atom, M", "about": "These values are gathered from the members' own records, and the series may have further members that aren't given here. A pair of members is compared in the methods that have both. The methods disagree on it if two put it in opposite orders, each by more than any stated margin, and it's otherwise too close to tell if one is within that margin. Signs are counted likewise. A percentage is null where the mean size is within the margin. Agreement between methods doesn't show that they're right.", "quantities": [{"quantity": "the reaction's enthalpy at 298 K, in kJ/mol", "methods_and_checks": ["Single points, in Gaussian bases, on PBE0-D3(BJ) structures, with shared vibrational and spin–orbit terms. CCSD(T) is in a triple-zeta basis, with MP2's correction to quadruple zeta. A member may never have been made. The check that follows covers only the members that are marked as within it. On 30 measured exchange enthalpies (nearly all the mean, per ligand, of replacing all of a centre's halides, methyls or hydrides with HF or water), ωB97M-V is off by a mean of 5 kJ/mol (11%), and passes the marks that were set beforehand."], "members": [{"member": "Mg(acac)2", "ωB97M-V": 139.3, "PBE0-D3(BJ)": 138.4, "r²SCAN-D4": 139.2, "ωB97M(2)": 139.9, "CCSD(T)": 142.1}, {"member": "Ca(acac)2", "ωB97M-V": 126.5, "PBE0-D3(BJ)": 124.8, "r²SCAN-D4": 123.6, "ωB97M(2)": 128.2, "CCSD(T)": 134.6}, {"member": "Sr(acac)2", "ωB97M-V": 124.3, "PBE0-D3(BJ)": 121.3, "r²SCAN-D4": 119.8, "ωB97M(2)": 125.0, "CCSD(T)": 130.3}, {"member": "Ba(acac)2", "ωB97M-V": 105.9, "PBE0-D3(BJ)": 99.6, "r²SCAN-D4": 97.2, "ωB97M(2)": 105.8, "CCSD(T)": 107.7}, {"member": "Mn(acac)2", "ωB97M-V": 109.0, "PBE0-D3(BJ)": 102.2, "r²SCAN-D4": 100.0, "ωB97M(2)": 108.7}, {"member": "Fe(acac)2", "ωB97M-V": 97.6, "PBE0-D3(BJ)": 101.3, "r²SCAN-D4": 107.8, "ωB97M(2)": 101.7}, {"member": "Ru(acac)2", "note": "In ωB97M-V the quintet of Ru(OH)(acac) is only 14 kJ/mol higher, which is too little to be sure of its spin. Its own record has more doubts.", "ωB97M-V": 157.6, "PBE0-D3(BJ)": 156.6, "r²SCAN-D4": 160.0, "ωB97M(2)": 170.0}, {"member": "Co(acac)2", "ωB97M-V": 121.3, "PBE0-D3(BJ)": 117.8, "r²SCAN-D4": 114.5, "ωB97M(2)": 124.8}, {"member": "Ni(acac)2", "note": "In ωB97M-V, Ni(acac)2 is a mixture of spins (⟨S²⟩ is 0.19, against 0.00 for a pure singlet), and its energy isn't corrected for that. In ωB97M-V the triplet of Ni(acac)2 is only 4 kJ/mol higher, which is too little to be sure of its spin. Its own record has more doubts. ", "ωB97M-V": 108.7, "PBE0-D3(BJ)": 101.1, "r²SCAN-D4": 123.5, "ωB97M(2)": 147.2, "CCSD(T)": 130.4}, {"member": "Pd(acac)2", "ωB97M-V": 172.6, "PBE0-D3(BJ)": 170.7, "r²SCAN-D4": 179.6, "ωB97M(2)": 186.6, "CCSD(T)": 188.9}, {"member": "Pt(acac)2", "ωB97M-V": 203.1, "PBE0-D3(BJ)": 199.6, "r²SCAN-D4": 199.3, "ωB97M(2)": 213.9, "CCSD(T)": 213.7}, {"member": "Cu(acac)2", "ωB97M-V": 103.5, "PBE0-D3(BJ)": 98.0, "r²SCAN-D4": 99.6, "ωB97M(2)": 105.8}, {"member": "Zn(acac)2", "ωB97M-V": 94.3, "PBE0-D3(BJ)": 90.5, "r²SCAN-D4": 92.7, "ωB97M(2)": 97.1, "CCSD(T)": 106.4}, {"member": "Ge(acac)2", "ωB97M-V": 7.5, "PBE0-D3(BJ)": -0.8, "r²SCAN-D4": -0.7, "ωB97M(2)": 5.9, "CCSD(T)": 6.3}, {"member": "Sn(acac)2", "ωB97M-V": 42.7, "PBE0-D3(BJ)": 33.7, "r²SCAN-D4": 37.0, "ωB97M(2)": 42.5, "CCSD(T)": 44.9}], "agreement": {"margin": 4.0, "all methods": {"on_each_member's_sign": {"agree": 14, "disagree": 0, "too_close_to_tell": 1}, "on_each_pair's_order": {"agree": 86, "disagree": 7, "too_close_to_tell": 12}}, "PBE0-D3(BJ) against ωB97M-V": {"on_each_member's_sign": {"agree": 14, "disagree": 0, "too_close_to_tell": 1}, "on_each_pair's_order": {"agree": 93, "disagree": 0, "too_close_to_tell": 12}, "mean_difference": -3.94, "mean_absolute_difference_as_percent_of_the_mean_size": 3.9, "mean_absolute_difference_in_changes_between_members_as_percent_of_their_mean_size": 7.5}, "r²SCAN-D4 against ωB97M-V": {"on_each_member's_sign": {"agree": 14, "disagree": 0, "too_close_to_tell": 1}, "on_each_pair's_order": {"agree": 91, "disagree": 4, "too_close_to_tell": 10}, "mean_difference": -1.39, "mean_absolute_difference_as_percent_of_the_mean_size": 5.2, "mean_absolute_difference_in_changes_between_members_as_percent_of_their_mean_size": 15.1}, "ωB97M(2) against ωB97M-V": {"on_each_member's_sign": {"agree": 15, "disagree": 0}, "on_each_pair's_order": {"agree": 92, "disagree": 4, "too_close_to_tell": 9}, "mean_difference": 5.95, "mean_absolute_difference_as_percent_of_the_mean_size": 5.5, "mean_absolute_difference_in_changes_between_members_as_percent_of_their_mean_size": 17.8}, "CCSD(T) against ωB97M-V": {"on_each_member's_sign": {"agree": 10, "disagree": 0}, "on_each_pair's_order": {"agree": 41, "disagree": 0, "too_close_to_tell": 4}, "mean_difference": 8.04, "mean_absolute_difference_as_percent_of_the_mean_size": 7.4, "mean_absolute_difference_in_changes_between_members_as_percent_of_their_mean_size": 12.9}}}, {"quantity": "the saddle point's enthalpy over the separate reactants at 298 K, in kJ/mol", "methods_and_checks": ["Single points, in Gaussian bases, on PBE0-D3(BJ) structures, with shared vibrational and spin–orbit terms. CCSD(T) is in a triple-zeta basis, with MP2's correction to quadruple zeta. A member may never have been made. The check that follows covers only the members that are marked as within it. A check on 9 measured activation energies (of β-hydride elimination from alkyls of B, Al and Ga, and of the decay of SiH4, Si2H6 and GeH4) missed its marks, as only 5 gave a saddle in PBE0. With ωB97M-V added for such saddles, 9 of the same cases give one, and ωB97M-V is off by a mean of 10 kJ/mol (6.3%), and most on Si2H6, whose saddle lies under its products. Its changes between like molecules are 83% off, and too few are clear for a verdict. Any complex of the two reactants isn't calculated here. Where a Lewis acid meets a base such as NH3 or H2O, the barrier from their complex can be higher by 100 kJ/mol or more."], "members": [{"member": "Fe(acac)2", "note": "PBE0-D3(BJ) gave no saddle here that could be followed down to both sides, so for this barrier the structures and vibrations of the saddle and the reactants are ωB97M-V's. In enthalpy the saddle lies below the separate products, so parting those takes more than this barrier.", "ωB97M-V": 20.5, "PBE0-D3(BJ)": 18.6, "r²SCAN-D4": 19.0, "ωB97M(2)": 25.7}, {"member": "Ge(acac)2", "note": "PBE0-D3(BJ) gave no saddle here that could be followed down to both sides, so for this barrier the structures and vibrations of the saddle and the reactants are ωB97M-V's.", "ωB97M-V": 33.8, "PBE0-D3(BJ)": 23.0, "r²SCAN-D4": 22.3, "ωB97M(2)": 38.3, "CCSD(T)": 38.5}, {"member": "Sn(acac)2", "ωB97M-V": 64.0, "PBE0-D3(BJ)": 57.9, "r²SCAN-D4": 58.3, "ωB97M(2)": 66.3, "CCSD(T)": 66.2}], "agreement": {"margin": 4.0, "all methods": {"on_each_member's_sign": {"agree": 3, "disagree": 0}, "on_each_pair's_order": {"agree": 2, "disagree": 0, "too_close_to_tell": 1}}, "PBE0-D3(BJ) against ωB97M-V": {"on_each_member's_sign": {"agree": 3, "disagree": 0}, "on_each_pair's_order": {"agree": 3, "disagree": 0}, "mean_difference": -6.27, "mean_absolute_difference_as_percent_of_the_mean_size": 15.9, "mean_absolute_difference_in_changes_between_members_as_percent_of_their_mean_size": 20.5}, "r²SCAN-D4 against ωB97M-V": {"on_each_member's_sign": {"agree": 3, "disagree": 0}, "on_each_pair's_order": {"agree": 2, "disagree": 0, "too_close_to_tell": 1}, "mean_difference": -6.23, "mean_absolute_difference_as_percent_of_the_mean_size": 15.8, "mean_absolute_difference_in_changes_between_members_as_percent_of_their_mean_size": 23.0}, "ωB97M(2) against ωB97M-V": {"on_each_member's_sign": {"agree": 3, "disagree": 0}, "on_each_pair's_order": {"agree": 3, "disagree": 0}, "mean_difference": 4.0, "mean_absolute_difference_as_percent_of_the_mean_size": 10.1, "mean_absolute_difference_in_changes_between_members_as_percent_of_their_mean_size": 6.7}, "CCSD(T) against ωB97M-V": {"on_each_member's_sign": {"agree": 2, "disagree": 0}, "on_each_pair's_order": {"agree": 1, "disagree": 0}, "mean_difference": 3.45, "mean_absolute_difference_as_percent_of_the_mean_size": 7.1, "mean_absolute_difference_in_changes_between_members_as_percent_of_their_mean_size": 8.3}}}]}